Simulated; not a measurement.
{"formula": "Sr2PuO4", "space_group": "Pbam", "property": "effective masses", "method": {"name": "r²SCAN without spin–orbit coupling or phonons, as the bare bands' conductivity masses, averaged over each edge's carriers at 300 K", "program": "The DFT code and BoltzTraP2 26.3.1"}, "notes": ["A carrier's mass is the harmonic mean over directions.", "The distance to the next band is the least at one k-point, among the states within 0.1 eV of the edge.", "The moments are held in their order, which a real crystal may have lost at 300 K. Another order, even of nearly the same energy, can halve or double a heavy mass.", "Values are capped at 50 mₑ. A heavier mass is only rough, and the interpolation's noise can make it far too light.", "In reality an actinide's 5f bands are much changed by spin–orbit coupling and by correlation, which are left out, so the figures for any edge that is made of them are only a rough guide.", "The remaining notes are on the crystal's structure and ground state.", "A partly filled 5f shell has several states in r²SCAN, and a calculation can end in one that is up to 0.1 eV per atom above the lowest, with another gap and another ranking of the magnetic orders.", "r²SCAN puts the filled 5f levels of plutonium too high and the empty ones too low, so the real gap may be much wider than r²SCAN's, as it was by 1.5 to 2 eV in our tests of three dioxides.", "r²SCAN can choose the wrong magnetic order, or give one to a crystal that really has none."], "caution": "Some of these results are doubtful; see the notes after them.", "values": {"electron_mass_mₑ": 15, "electron_masses_by_direction_mₑ": {"along c": 7.3, "along b": 25, "along a": 36}, "electron_density_of_states_mass_mₑ": 21, "effective_density_of_conduction_states_at_300_K_per_cm3": 2.3e+21, "distance_to_the_next_conduction_band_of_its_spin_eV": 0.0, "hole_mass_mₑ": 19, "hole_masses_by_direction_mₑ": {"along b": 8.3, "along a": 44, "along c": "over 50"}, "hole_density_of_states_mass_mₑ": 15, "effective_density_of_valence_states_at_300_K_per_cm3": 1.4e+21, "distance_to_the_next_valence_band_of_its_spin_eV": 0.0}, "structure": {"cell": {"a": 6.113, "b": 10.306, "c": 3.589}, "sites": [["Sr", "4g", 0.0639, 0.3205, 0], ["Pu", "2b", 0, 0, 0.5], ["O", "4g", 0.2243, 0.0453, 0], ["O", "4h", 0.1419, 0.8073, 0.5]], "relaxed_in": "r²SCAN", "starting_structure": "a calculated one from the Open Quantum Materials Database"}, "ground_state": {"method": "r²SCAN", "program": "dft", "energy_above_hull_meV_per_atom": 0, "magnetic_order": "antiferromagnetic"}, "notes_on_the_results": {"notes": ["Holes: 8.33 mₑ along b, 43.5 along a and 83 along c, with a harmonic mean of 19.3. Their density-of-states mass, with all bands and valleys, is 14.6 mₑ. At the edge's own wavevector, the next band of its spin lies 0.12 eV lower. Among the states within 0.1 eV of the edge, that vertical distance falls to zero.", "The gap of these bands, 1.44 eV, is well under HSE06's, 3.49, so their edges may be other states than the real ones, or have other shapes.", "The magnetic cell is twice as large as the crystal's primitive cell. That folds the bands, so the next band can be the same one, brought from another wavevector.", "The remaining notes are on the crystal's structure and ground state.", "The ground state's moments on plutonium are the spins alone, without the orbital moments that spin–orbit coupling brings. The real moments on plutonium, and their order, may be quite different, or they may vanish."], "on_the_method": {"known_error": "We have no test on magnets or on bands as narrow as its electrons' and holes', whose masses depend strongly on the functional, and whose real carriers often hop as small polarons."}}, "run_times": {"this_property": ["r²SCAN single point with band energies, 6 runs (28 atoms, 96 k-points, spin-polarised): from 1.8 min (bands at 2 k-points) to 16 min (bands at 320 k-points) on 16 vCPUs (Intel Xeon), summing to 41 min.", "BoltzTraP2, band interpolation and Boltzmann transport (28 atoms, 28 bands, 175 irreducible k-points): 8 s on 4 vCPUs (AMD EPYC).", "Together these used 11 vCPU-hours."]}}